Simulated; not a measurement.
{"formula": "TiCo5Ga4", "space_group": "P4/mmm", "property": "orbital make-up of the electronic states", "method": {"name": "r²SCAN, with Löwdin's projections of the states", "program": "our DFT code", "known_error": "In our tests on 61 crystals, our DFT code and VASP agreed within 0.05 eV on a centre and 1 point on a share nine times in ten, but another choice of orbitals often changes a share by 10 to 60% of itself, and typically moves a centre by 0.1 eV, or by 0.3 for an early metal's d and 0.7 for a metal's p."}, "notes": ["Our DFT code projects the states on free atoms' orbitals, made orthogonal by Löwdin's method, and our own script averages over energy, so counts and shares are approximate.", "A shell's centre is the mean energy of the middle 80% of its filled states, over all its element's atoms, and its marks are the means around their 10% and 90% points. Its count includes its share of the bonds, so a formally empty shell has one too.", "Energies are from the Fermi level, and states are counted down to −12 eV, or −17 for Ti 3d, Ga 4s and Ga 4p. A shell may have gaps between its marks, so its centre is a mean and needn't be a level. Weight in a distant band can pull a mark far out, and the centre too.", "Densities of states are of both spins, and are converged to about 5%, except beside narrow peaks and in dips. Those at the Fermi level are averaged over about 0.1 eV, so beside a steep edge they take in its tail.", "The rest of the states lies in shells that aren't named, such as most elements' outer s, or in no orbital, as between the atoms. Most metals' empty p shells aren't projected on, so their neighbours' counts and shares take in part of that weight.", "The remaining notes are on the crystal's structure and ground state.", "r²SCAN puts the magnetic metals Cr, Fe and Co too low in energy beside many of their compounds, so one that has been made can seem unstable, most of all where that element is among its competing phases.", "r²SCAN can give a metal moments that are too large, or that the real one lacks, and can choose the wrong order."], "structure": {"cell": {"a": 2.934, "c": 13.939}, "sites": [["Ti", "1a", 0, 0, 0], ["Co", "1d", 0.5, 0.5, 0.5], ["Co", "2h", 0.5, 0.5, 0.1009], ["Co", "2h", 0.5, 0.5, 0.3016], ["Ga", "2g", 0, 0, 0.2034], ["Ga", "2g", 0, 0, 0.4011]], "relaxed_in": "r²SCAN", "starting_structure": "a calculated one from the Alexandria database"}, "values": {"filled_shells": {"Ti 3d": {"electrons_per_atom": 2.9, "centre_eV": -2.79, "lower_mark_eV": -4.6, "upper_mark_eV": -1.2}, "Co 3d": {"electrons_per_atom": 7.9, "centre_eV": -2.12, "lower_mark_eV": -4.0, "upper_mark_eV": -0.9}, "Ga 4s": {"electrons_per_atom": 1.1, "centre_eV": -7.75, "lower_mark_eV": -10.8, "upper_mark_eV": -4.1}, "Ga 4p": {"electrons_per_atom": 2.4, "centre_eV": -4.53, "lower_mark_eV": -9.0, "upper_mark_eV": -1.5}}, "states_at_the_fermi_level_per_eV_per_atom": 0.28, "mean_states_per_eV_per_atom_in_ranges_from_the_fermi_level": {"−1.5 to 0 eV": 1.0, "−0.3 to 0 eV": 0.3, "0 to 0.3 eV": 0.3, "0 to 1.5 eV": 0.65}, "shares_at_the_fermi_level_percent": {"Co 3d": 64, "Ga 4p": 16, "Ti 3d": 9, "Ga 4s": 2, "the rest": 9}, "states_at_the_fermi_level_per_eV_per_atom_of_its_element": {"Ti 3d": 0.25, "Co 3d": 0.36, "Ga 4s": 0.017, "Ga 4p": 0.11}}, "ground_state": {"method": "r²SCAN", "program": "our DFT code", "energy_above_hull_meV_per_atom": 61, "magnetic_order": "antiferromagnetic"}, "notes_on_the_results": {"notes": ["Within 1.5 eV of the Fermi level the density of states, per eV and atom and averaged over about 0.1 eV, is highest (2.19) at the lower end of that range. Within 1.5 eV of the Fermi level it is lowest (0.28) at the Fermi level."]}, "run_times": {"this_property": ["Our DFT code, r²SCAN single point with density of states (20 atoms, 432 k-points, 1,452-point k-mesh for the density of states, spin-polarised): 1.7 min on 16 vCPUs (AMD EPYC)."]}}